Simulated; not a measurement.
{"material": "amorphous Al₁O₁.₀₉N₀.₂₇ on Ge", "family": "amorphous insulators on silicon, germanium and other cubic channels", "design": {"channel": "Ge", "host": "Al", "guest": null, "share": 0.3, "nitrogen": 0.2}, "what": "band alignment of amorphous Al₁O₁.₀₉N₀.₂₇ and Ge(001), as the mean of 10 stacks", "method": "A stack is periodic, with two abrupt interfaces on Ge(001), and has no native oxide, interlayer or hydrogen. No fixed charge is added. The insulator has just enough extra anions to take the electrons of the faces' cut bonds. The insulator was melted and quenched between the faces by the learned potential PET-MAD, with every mass set to 25 u, under restraints that keep the channel whole, its back bonds free of anions, the anions apart and the film unpolarised. Then r²SCAN relaxed it for up to about eight steps at one k-point, with the channel's inner planes held, and lined up the two sides by the potentials at their atoms. The insulator's edges are medians over 6 cells of the glass alone, which PET-MAD quenched and r²SCAN relaxed. They are from PBE0 with 1/ε∞ of exact exchange, in one snapshot of PET-MAD's zero-point and 300 K vibrations. The channel's edges are HSE06's at r²SCAN's lattice, with the valence edge raised as spin–orbit coupling raises r²SCAN's. The code is our DFT code, but for the channel's lattice and spin–orbit shift and the glass's ε∞, which are VASP's. VASP is version 6.6.1, in our patched build r9 for the channel, and our patched build r10 for the permittivity. Stacks and cells of the glass are tested by their structures, with limits of our own, and those that fail are left out of the means. A stack fails if no chain of bonds leads through its insulator, if it holds a molecule of N₂, or if it partly crystallised. A cell of the glass fails for either of the last two reasons, and also counts as partly crystallised if neighbouring cations' bond-order vectors q₆ overlap by over 0.5 on average. One with a bond between two anions is also run in r²SCAN on 2×2×2 k-points, and fails unless it has a gap of at least 0.5 eV there. Any that fail several tests are counted under only one. The method's own check against measurements was made without these tests. PET-MAD gives forces in two ways, as the gradient of its energy and by a quicker direct prediction, which needn't agree with it. The glass alone was quenched with the gradient. The stacks, and the glasses in the method's own check against measurements, were quenched with the direct forces. On average, the middles of the stacks' films are 93% as dense as the glass. In 1 of the 10 stacks that count, the film has a bond between two anions. In 4 of the 10 stacks that count, the potential bends inside the channel as if that had lost electrons to the film. The optical permittivity is from r²SCAN in VASP.", "check_against_measurements": {"summary": "This method failed its check, against internal photoemission from one group on 12 channels and photoemission from seven groups on silicon. Between channels, a change in the insulator's conduction edge over the channel's valence edge was 0.68 eV off (root mean square), where 0.5 was allowed and predicting no change gives 0.70. A change of insulator was 0.69 eV off for electrons, against 0.64, and 0.87 for holes, against 0.92. Without silica, both were about twice as far off as predicting no change. Against internal photoemission, the conduction edges of insulators other than silica lay 0.5 eV too low on silicon, on average, and 0.5 eV too high on germanium. Barriers for holes were 0.7 eV too high on average, and Al₂O₃'s and HfO₂'s on silicon 0.9 to 2.3 eV too high. Nine of the alloy channels weren't compared, SiGe among them. The channel's gap, which the barrier for electrons subtracts, is unchecked, as are the density, the permittivity and the bonds.", "properties": {}}, "caveats": ["The potential feels no long-range field, and it sets where the ions near the interface end up, and so the interface's dipole. Melting eight pairs again in r²SCAN moved their mean barriers by up to 0.7 eV, and the standard errors leave that out.", "A stack has a gap if r²SCAN gives it over 0.3 eV at its one k-point. The others are averaged in, and the mean is unsound if they are the majority.", "By our own rule, a cell is partly crystallised if its cations' strongest Bragg peak is over half a perfect crystal's. Glassy ones have 0.15 to 0.4 of it, and some lie between.", "The hybrid's gaps of these glasses can miss those of real films by about 2 eV either way. Silica's is 9.9 eV against a measured 8.9 (Afanas'ev and Stesmans, 2000)."], "percent_of_stacks_with_a_gap": 40.0, "channel_gap_ev": 0.618, "values": {"electron_barrier_ev": null, "hole_barrier_ev": null, "insulator_gap_ev": 5.876, "density_g_cm3": 2.942, "optical_permittivity": 2.98}, "standard_errors_of_sampling": {"electron_barrier_ev": null, "hole_barrier_ev": null, "insulator_gap_ev": 0.108, "density_g_cm3": 0.034, "optical_permittivity": 0.022}, "standard_deviation_between_stacks_ev": null, "with_the_glass_edges_from": {"r2scan": {"electron_barrier_ev": null, "hole_barrier_ev": null}, "hse06": {"electron_barrier_ev": null, "hole_barrier_ev": null}, "dielectric_dependent_pbe0_at_rest": {"electron_barrier_ev": null, "hole_barrier_ev": null}}, "tests_of_the_structures": {"stacks": {"calculated": 10, "passed": 10}, "cells_of_the_glass": {"calculated": 6, "passed": 6}}, "definitions": "The barrier for holes is the channel's valence edge less the insulator's, and that for electrons is the insulator's conduction edge less the channel's. By our own rule, the glass's valence edge passes over one filled level for every 20 anions, which in oxides usually puts it 0.2 to 0.7 eV under the highest, and with nitrogen can put it further. Its conduction edge passes over up to as many empty levels that are spread over fewer than ten atoms.", "notes_on_the_results": {"why_null": "Most of this design's stacks have no gap, so charge can cross their interfaces and pin the line-up. The mean barriers are left null, as are those of each stack with no gap. Values of electron_barrier_ev, hole_barrier_ev and standard_deviation_between_stacks_ev that aren't known to be sound are left out."}, "run_times": ["r²SCAN and HSE06 on the channel's crystal in our DFT code (8 atoms): 44 s on 16 vCPUs (Intel Xeon).", "melt and quench of the insulator on the channel with PET-MAD, 10 runs (261 atoms): 584 to 1,593 s each on 16 vCPUs (AMD EPYC, Intel Xeon).", "r²SCAN relaxation of the stack in our DFT code, 10 runs (261 atoms): 193 to 522 s each on 16 vCPUs (AMD EPYC, Intel Xeon).", "melt, quench and vibrations of the glass with PET-MAD, on its energy's gradient, 6 runs (130 atoms): 3,386 to 4,934 s each on 4 vCPUs (Intel Xeon).", "r²SCAN relaxation of the glass in our DFT code, 6 runs (130 atoms): 61 to 313 s each on 16 vCPUs (AMD EPYC, Intel Xeon).", "levels of the glass in our DFT code, once with HSE06 and twice with dielectric-dependent PBE0, 6 runs (130 atoms): 132 to 241 s each on 16 vCPUs (AMD EPYC)."]}